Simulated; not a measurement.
{"formula": "SrAuIn3", "space_group": "I4mm", "property": "electric field gradients and quadrupole couplings", "method": {"name": "r²SCAN", "program": "dft", "known_error": "These runs use's own PAW data, which differ from the ground state's."}, "notes": ["The gradients are for atoms at rest. Vzz is the tensor's principal value of largest size. A coupling is the size of eQVzz/h, for the isotope's tabulated quadrupole moment Q (Stone, IAEA, INDC(NDS)-0833, 2021). A site's number counts its element's sites in the structure's order.", "Spin–orbit coupling is left out, which can move the gradients at and beside Au and In. In our tests it moved some heavy elements' by next to nothing, and Bi's in Bi₂Se₃ by over half.", "At Sr, In1 and In2, a coarser mesh of k-points may change the gradient by up to a quarter, or by 0.04 × 10²¹ V/m² where it is small."], "caution": "Some of these results are doubtful; see the notes after them.", "values": {"sites": {"Sr": {"Vzz_1e21_V_per_m2": 3.66, "asymmetry": 0.0, "isotope": "87Sr", "quadrupole_coupling_size_MHz": 27.0, "highest_NQR_line_MHz": 4.49}, "Au": {"Vzz_1e21_V_per_m2": -9.32, "asymmetry": 0.0, "Vzz_axis": "along c (towards a neighbouring In)", "isotope": "197Au", "quadrupole_coupling_size_MHz": 123, "highest_NQR_line_MHz": 61.6}, "In1": {"Vzz_1e21_V_per_m2": -6.25, "asymmetry": 0.0, "isotope": "115In", "quadrupole_coupling_size_MHz": 117, "highest_NQR_line_MHz": 19.4}, "In2": {"Vzz_1e21_V_per_m2": -6.62, "asymmetry": 0.37, "isotope": "115In", "quadrupole_coupling_size_MHz": 124, "highest_NQR_line_MHz": 20.4}}}, "structure": {"cell": {"a": 4.619, "c": 12.396}, "sites": [["Sr", "2a", 0, 0, 0], ["Au", "2a", 0, 0, 0.3964], ["In", "2a", 0, 0, 0.6135], ["In", "4b", 0, 0.5, 0.2652]], "relaxed_in": "r²SCAN", "starting_structure": "a calculated one from the Materials Project"}, "ground_state": {"method": "r²SCAN", "program": "dft", "energy_above_hull_meV_per_atom": 0, "magnetic_order": "none"}, "notes_on_the_results": {"notes": ["At Au, a coarser mesh of k-points changes the gradient by 5%.", "By Löwdin's projections in the DFT code, Au's d orbitals hold 9.64 electrons, and dxy + dx²−y² − (dxz + dyz)/2 − dz² is 0.00, with z along the axis of Vzz. These counts move charge from anions to cations, so they compare only between sites with like neighbours, and to about 0.03 electron. A positive imbalance makes Vzz more positive, but uneven p orbitals, which aren't counted, often outweigh it.", "The gradient at Au is less sure than the known error says. Those of linear gold(I) were 11 to 38% too small, and those of square-planar gold(III) up to 1.9 mm/s off, most of all where the measured one is near zero."]}, "run_times": {"this_property": ["r²SCAN single point with electric field gradients (5 atoms, 3,087 k-points): 56 s on 4 vCPUs (Intel Xeon).", "r²SCAN single point with electric field gradients on a coarser k-mesh as a check (5 atoms, 1,600 k-points): 28 s on 4 vCPUs (Intel Xeon).", "r²SCAN single point (5 atoms, 800 k-points): 17 s on 4 vCPUs (AMD EPYC).", "Together these used 6.7 vCPU-minutes."]}}